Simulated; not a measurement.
{"formula": "CdZnSe2", "space_group": "Pmn2_1", "property": "point defect", "of": {"defect": "Se vacancy", "site": ["Se", "2a", 0, 0.1042, 0.6106]}, "method": {"name": "HSE06 supercell at one k-point, with the atoms held where r²SCAN+rVV10 left them after a search in PBEsol, and corrected for its size", "program": "VASP 6.6.1, with our DFT code for the band gap and the permittivities, and pydefect 0.10.1 for the correction", "known_error": "Seven anion vacancies' levels were 0.5 eV from measured ones on average."}, "notes": ["Charges from +2 to −2 were calculated, in a supercell of 48 atoms whose images lie 9.9 Å apart. There, at one mean-value k-point, away from Γ, VASP relaxed 14 defect structures with PBEsol, and then, with r²SCAN+rVV10, the best at each charge that the defect held. A relaxation stops, often at its first step in the second functional, once it is predicted to gain under 4 meV more in the first or 8 meV in the second, and that gain is counted. One that runs out of steps may have up to 50 meV left. The size correction (after Kumagai and Oba) uses a static permittivity of 9.4 to 9.8 by axis. Of two sites it is on the one that is lowest at a charge of +2, by 0.21 eV in PBEsol. Its other charges were started only there, and on another site its levels may differ.", "The remaining notes are on the crystal's structure and ground state.", "The gap in r²SCAN+rVV10 is typically 20 to 30% too narrow, by our tests."], "values": {"host_band_gap_eV": 1.85, "stable_charges": [2, 0], "transition_levels": [{"charges": "+2/0", "above_valence_band_eV": 0.73, "below_conduction_band_eV": 1.12}]}, "structure": {"cell": {"a": 4.119, "b": 7.26, "c": 6.751}, "sites": [["Cd", "2a", 0, 0.0935, 0], ["Zn", "2a", 0, 0.4228, 0.4973], ["Se", "2a", 0, 0.1042, 0.6106], ["Se", "2a", 0, 0.4351, 0.1325]], "relaxed_in": "r²SCAN+rVV10", "starting_structure": "a calculated one from the Alexandria database"}, "ground_state": {"method": "r²SCAN+rVV10", "program": "our DFT code", "energy_above_hull_meV_per_atom": 17, "magnetic_order": "none"}, "notes_on_the_results": {"notes": ["VASP then ran HSE06 on four of the defect's structures and on the perfect cell, with the atoms held. Those are the states that were stable in r²SCAN or might become so, and the hybrid hasn't tested any other charge. The valence-band top is the perfect cell's highest level, moved by r²SCAN's step from its k-point to the true top, and the gap of 1.8 eV is HSE06's by our DFT code.", "As the Fermi level rises through the gap, the defect's charge goes from +2 to 0. (+2/0) lies 0.73 eV above the valence-band top and 1.12 eV below the conduction-band bottom. It takes more than one electron at once (negative U), and there the charge +1 lies 0.50 eV higher. No negative state was found to be stable in the gap.", "Counting from the valence-band top, the study from r²SCAN+rVV10's energies, in the same gap, has (+2/0) at 0.52 eV.", "At a charge of +2, its nearest Zn (at first 2.44 Å away) moves about 0.55 Å outwards, and its 3 nearest Cd (at first 2.62 Å away) move about 0.55 Å outwards. At a charge of 0, its nearest Zn (at first 2.44 Å away) moves about 0.5 Å outwards, and its 3 nearest Cd (at first 2.62 Å away) move about 0.65 Å inwards.", "The remaining notes are on the crystal's structure and ground state.", "Another structure of this formula, one built by analogy in space group I-42d, lies 13 meV per atom below the crystal."]}, "run_times": {"this_property": ["Our DFT code, r²SCAN single point, 2 runs (8 atoms): 6 s (54 k-points) and 13 s (180 k-points) on 4 vCPUs (AMD EPYC).", "Our DFT code, r²SCAN single point with band energies, 3 runs (8 atoms): from 7 s (54 k-points, bands at 4 k-points) to 16 s (108 k-points, bands at 4 k-points) on 4 vCPUs (AMD EPYC), summing to 36 s.", "Our DFT code, HSE06 single point (8 atoms, 108 k-points): 83 s on 16 vCPUs (AMD EPYC).", "Our DFT code, r²SCAN DFPT Γ-point phonons, permittivity and Born charges with their ground state (8 atoms, 128 k-points, further k-points of its own for the field's response): 2.5 min on 16 vCPUs (AMD EPYC).", "pydefect, finite-size charge corrections, 18 runs: 2 to 3 s each on 4 vCPUs, summing to 37 s.", "Its runs, timed or not, include those on the perfect crystal, and the semilocal search for the defect's structures."]}}